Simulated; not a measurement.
{"formula": "Zr2SbAs", "space_group": "R3m", "property": "Bader charges", "method": {"name": "r²SCAN, with Bader's analysis of the density", "program": "our DFT code", "known_error": "In our tests on over 100 crystals, our DFT code's and VASP's mean charges of an element differed by 0.01 e in the median, and by about 0.3 e at most, in perchlorates, where our DFT code's match a calculation with all the electrons."}, "notes": ["Sites are numbered by element in the order of the structure's list, and are given only where an element's atoms differ by 0.05 e or more.", "A Bader charge is not an oxidation state: in a salt it's usually smaller, and in an alloy it also counts how the atoms share the space.", "Our own script averages the atoms' charges, and gives any maximum of the density on a bond between two like atoms of a non-metal or metalloid to those atoms.", "Electrons between the atoms, as in an electride, count as an atom's unless the density has a maximum there.", "The values leave out spin–orbit coupling."], "caution": "The crystal's structure or ground state is in some doubt; see the notes after the results.", "structure": {"cell": {"a": 3.889, "c": 20.525}, "sites": [["Zr", "3a", 0, 0, 0], ["Zr", "3a", 0, 0, 0.189], ["Sb", "3a", 0, 0, 0.4271], ["As", "3a", 0, 0, 0.5958]], "relaxed_in": "r²SCAN", "starting_structure": "a calculated one from the Alexandria database"}, "values": {"mean_charges_e": {"Zr": 1.53, "Sb": -1.29, "As": -1.76}, "charges_of_unlike_sites_e": {"Zr1": 1.59, "Zr2": 1.47}, "mean_basin_volumes_Å3": {"Zr": 15.7, "Sb": 32.1, "As": 26.1}}, "ground_state": {"method": "r²SCAN", "program": "our DFT code", "energy_above_hull_meV_per_atom": 47, "magnetic_order": "none"}, "notes_on_the_results": {"notes": ["The remaining notes are on the crystal's structure and ground state.", "The crystal lies 47 meV per atom above another structure of this formula, one built by analogy with a form of Zr₂SbP, in space group P6_3/mmc."]}, "run_times": {"this_property": ["Our DFT code, r²SCAN single point with Bader charges (4 atoms, 2,916 k-points): 27 s on 4 vCPUs (AMD EPYC)."]}}